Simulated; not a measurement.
{"formula": "C2H2BrN3", "space_group": "Pbca", "property": "band gap", "method": {"name": "HSE06, without phonons or spin–orbit coupling, but for the values that name the coupling", "program": "dft", "known_error": "In our tests on crystals of molecules or rare-gas atoms, HSE06's gap was 2 to 4.6 eV narrower than our G₀W₀'s and 3.8 narrower than one measured band gap, though 0.3 above one edge of absorption."}, "values": {"band_gap_eV": 5.9, "gap_type": "direct", "valence_top_at": "Γ", "conduction_bottom_at": "Γ", "least_direct_gap_eV": 5.9, "band_gap_with_spin_orbit_eV": 5.89}, "structure": {"cell": {"a": 7.872, "b": 9.873, "c": 10.443}, "sites": [["C", "8c", 0.1398, 0.1027, 0.3858], ["C", "8c", 0.2206, 0.5471, 0.5478], ["H", "8c", 0.1503, 0.5469, 0.6365], ["H", "8c", 0.2446, 0.1667, 1.0025], ["N", "8c", 0.1422, 0.5306, 0.8788], ["N", "8c", 0.2221, 0.1565, 0.4871], ["N", "8c", 0.2335, 0.564, 0.9843], ["Br", "8c", 0.0312, 0.2107, 0.2643]], "relaxed_in": "r²SCAN+rVV10", "starting_structure": "a measured one from the Crystallography Open Database"}, "ground_state": {"method": "r²SCAN+rVV10", "program": "dft", "energy_above_hull_meV_per_atom": 294, "band_gap_eV": 4.92, "magnetic_order": "none"}, "notes_on_the_results": {"notes": ["The gap with spin–orbit coupling is HSE06's, less the 0.01 eV that the coupling takes from the gap in r²SCAN on this structure.", "The remaining notes are on the crystal's structure and ground state.", "Its volume ends 6% smaller than in the measured structure from which it began. The calculation leaves out thermal and zero-point expansion."]}, "run_times": {"this_property": ["HSE06 single point with band energies (64 atoms, 8 k-points, bands at 4 k-points): 32 s on 32 vCPUs (Intel Xeon).", "r²SCAN single point, 2 runs (64 atoms): 17 s (3×3×3 k-mesh) and 28 s (54 k-points) on 16 vCPUs (Intel Xeon).", "r²SCAN single point with band energies, 2 runs (64 atoms, 3×3×3 k-mesh): 16 s (bands at 4 k-points) and 57 s (bands at 47 k-points) on 16 vCPUs (Intel Xeon).", "r²SCAN+SOC single point with band energies (64 atoms, 3×3×3 k-mesh, with a search for the band edges over many further k-points): 66 s on 16 vCPUs (Intel Xeon).", "Together these used 66 vCPU-minutes.", "Of these, the runs added for a study of the band edges with spin–orbit coupling (methods run: r²SCAN, r²SCAN+SOC) used 49 vCPU-minutes.", "A calculation may also rest on runs that weren't added for it."]}}